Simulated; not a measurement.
{"formula": "C13H17N3O", "space_group": "P2_1", "property": "band gap", "method": {"name": "HSE06, without phonons or spin–orbit coupling, but for the values that name the coupling", "program": "dft", "known_error": "In our tests on crystals of molecules or rare-gas atoms, HSE06's gap was 2 to 4.6 eV narrower than our G₀W₀'s and 3.8 narrower than one measured band gap, though 0.3 above one edge of absorption."}, "notes": ["Coordinates of k are in the reciprocal axes of the conventional cell."], "values": {"band_gap_eV": 4.68, "gap_type": "indirect", "valence_top_at": "zone-boundary point k = (0.5, 0.5, 0)", "conduction_bottom_at": "zone-boundary point k = (0.5, 0, −0.5)", "least_direct_gap_eV": 4.79, "least_direct_gap_at": "zone-boundary point k = (0.5, 0, −0.5)", "band_gap_with_spin_orbit_eV": 4.68}, "structure": {"cell": {"a": 6.316, "b": 8.515, "c": 10.793, "beta": 93.47}, "sites": [["C", "2a", 0.0432, 0.0036, 0.3395], ["C", "2a", 0.1066, 0.3967, 0.8504], ["C", "2a", 0.14, 0.3058, 0.0348], ["C", "2a", 0.1345, 0.4513, 0.7305], ["C", "2a", 0.0994, 0.8908, 0.1055], ["C", "2a", 0.2439, 0.5613, 0.3507], ["C", "2a", 0.246, 1, 0.2927], ["C", "2a", 0.237, 0.8006, 0.9016], ["C", "2a", 0.2787, 0.942, 0.1751], ["C", "2a", 0.3224, 0.9545, 0.8531], ["C", "2a", 0.4039, 0.5768, 0.2526], ["C", "2a", 0.3882, 0.8765, 0.6431], ["C", "2a", 0.4426, 0.3648, 0.45], ["H", "2a", 0.0236, 0.0481, 0.4322], ["H", "2a", 0.122, 0.4744, 0.321], ["H", "2a", 0.2043, 0.2614, 0.1232], ["H", "2a", 0.167, 0.674, 0.3658], ["H", "2a", 0.1663, 0.7279, 0.827], ["H", "2a", 0.1891, 0.0271, 0.8142], ["H", "2a", 0.2896, 0.4549, 0.693], ["H", "2a", 0.2639, 0.959, 0.6067], ["H", "2a", 0.3222, 0.608, 0.1637], ["H", "2a", 0.3214, 0.2788, 0.4187], ["H", "2a", 0.3147, 0.7613, 0.6528], ["H", "2a", 0.3803, 0.043, 0.3502], ["H", "2a", 0.3664, 0.7344, 0.949], ["H", "2a", 0.3967, 0.0206, 0.9308], ["H", "2a", 0.4351, 0.9345, 0.1393], ["H", "2a", 0.5123, 0.3283, 0.5401], ["H", "2a", 0.5148, 0.6736, 0.2783], ["O", "2a", 0.3436, 0.5131, 0.4663], ["N", "2a", 0.0728, 0.8289, 0.9876], ["N", "2a", 0.2533, 0.344, 0.9413], ["N", "2a", 0.4812, 0.9301, 0.763]], "relaxed_in": "r²SCAN+rVV10", "starting_structure": "a measured one from the Crystallography Open Database"}, "ground_state": {"method": "r²SCAN+rVV10", "program": "dft", "energy_above_hull_meV_per_atom": 177, "band_gap_eV": 3.72, "magnetic_order": "none"}, "notes_on_the_results": {"notes": ["Spin–orbit coupling doesn't change the gap in r²SCAN on this structure, and so is taken not to change HSE06's.", "The remaining notes are on the crystal's structure and ground state.", "Its volume ends 6% smaller than in the measured structure from which it began. The calculation leaves out thermal and zero-point expansion."]}, "run_times": {"this_property": ["HSE06 single point with band energies (68 atoms, 12 k-points, bands at 6 k-points): 1.9 min on 16 vCPUs (Intel Xeon).", "r²SCAN single point, 2 runs (68 atoms): 14 s (24 k-points) and 29 s (72 k-points) on 16 vCPUs (Intel Xeon).", "r²SCAN single point with band energies, 2 runs (68 atoms, 24 k-points): 27 s (bands at 40 k-points) and 53 s (bands at 70 k-points) on 16 vCPUs (Intel Xeon).", "r²SCAN+SOC single point with band energies (68 atoms, 24 k-points, with a search for the band edges over many further k-points): 4.5 min on 16 vCPUs (Intel Xeon).", "Together these used 2.2 vCPU-hours.", "Of these, the runs added for a study of the band edges with spin–orbit coupling (methods run: r²SCAN, r²SCAN+SOC) used 1.7 vCPU-hours.", "A calculation may also rest on runs that weren't added for it."]}}